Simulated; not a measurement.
{"formula": "MnTa2O6", "space_group": "P4_2/mnm", "property": "effective masses", "method": {"name": "r²SCAN+U without spin–orbit coupling or phonons, as the bare bands' conductivity masses, averaged over each edge's carriers at 300 K", "program": "The DFT code and BoltzTraP2 26.3.1"}, "notes": ["A carrier's mass is the harmonic mean over directions.", "The distance to the next band is the least at one k-point, among the states within 0.1 eV of the edge.", "The masses are averaged over magnetic domains.", "The moments are held in their order, which a real crystal may have lost at 300 K. Another order, even of nearly the same energy, can halve or double a heavy mass.", "These masses can depend strongly on the U, and with the same U two codes differed by a quarter in one of our tests. Real carriers in such a crystal may hop as small polarons, which are left out.", "The remaining notes are on the crystal's structure and ground state.", "In our tests on oxides of divalent Mn or Ni, the gap in r²SCAN with a U was mostly too narrow, by up to 1.8 eV.", "r²SCAN+U can choose the wrong magnetic order, or give one to a crystal that really has none."], "caution": "Some of these results are doubtful; see the notes after them.", "structure": {"cell": {"a": 4.78, "c": 9.317}, "sites": [["Mn", "2a", 0, 0, 0], ["Ta", "4e", 0, 0, 0.3324], ["O", "4f", 0.3151, 0.3151, 0], ["O", "8j", 0.293, 0.293, 0.3182]], "relaxed_in": "r²SCAN+U (U = 1.7 eV on Mn)", "starting_structure": "a calculated one from the Materials Project"}, "values": {"electron_mass_mₑ": 1.9, "electron_masses_by_direction_mₑ": {"in the ab plane": 3.4, "along c": 0.99}, "electron_density_of_states_mass_mₑ": 2.5, "effective_density_of_conduction_states_at_300_K_per_cm3": 9.7e+19, "distance_to_the_next_conduction_band_of_its_spin_eV": 0.05, "hole_mass_mₑ": 4.6, "hole_masses_by_direction_mₑ": {"in the ab plane": 4.3, "along c": 5.2}, "hole_density_of_states_mass_mₑ": 3.6, "effective_density_of_valence_states_at_300_K_per_cm3": 1.7e+20, "distance_to_the_next_valence_band_of_its_spin_eV": 0.06}, "ground_state": {"method": "r²SCAN+U", "program": "dft", "energy_above_hull_meV_per_atom": 10, "magnetic_order": "antiferromagnetic"}, "notes_on_the_results": {"notes": ["The magnetic cell is twice as large as the crystal's primitive cell. That folds the bands, so the next band can be the same one, brought from another wavevector.", "The remaining notes are on the crystal's structure and ground state.", "The crystal lies 10 meV per atom above another structure of this formula, a measured one (COD 8103683) in space group Pbcn."], "on_the_method": {"known_error": "We have no test on magnets or on bands as narrow as its holes', whose masses depend strongly on the functional and the U, and whose real carriers often hop as small polarons."}}, "run_times": {"this_property": ["r²SCAN+U single point with band energies, 5 runs (36 atoms, 96 k-points, spin-polarised): from 57 s (bands at 28 k-points) to 6.0 min (bands at 320 k-points) on 16 vCPUs (AMD EPYC), summing to 20 min.", "BoltzTraP2, band interpolation and Boltzmann transport (36 atoms, 20 bands, 412 irreducible k-points): 5 s on 4 vCPUs (Intel Xeon).", "Together these used 5.3 vCPU-hours."]}}